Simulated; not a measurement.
{"formula": "K2LiNp3S8", "space_group": "P1", "property": "orbital make-up of the electronic states", "method": {"name": "r²SCAN+rVV10, with Löwdin's projections of the states", "program": "our DFT code", "known_error": "In our tests on 61 crystals, our DFT code and VASP agreed within 0.05 eV on a centre and 1 point on a share nine times in ten, but another choice of orbitals often changes a share by 10 to 60% of itself, and typically moves a centre by 0.1 eV, or by 0.3 for an early metal's d and 0.7 for a metal's p."}, "notes": ["Our DFT code projects the states on free atoms' orbitals, made orthogonal by Löwdin's method, and our own script averages over energy, so counts and shares are approximate.", "A shell's centre is the mean energy of the middle 80% of its filled states, over all its element's atoms, and its marks are the means around their 10% and 90% points. Its count includes its share of the bonds, so a formally empty shell has one too.", "Energies are from the valence-band top, and states are counted down to −12 eV, or −17 for K 3p, Np 6d and S 3p. A shell may have gaps between its marks, so its centre is a mean and needn't be a level. Weight in a distant band can pull a mark far out, and the centre too.", "In reality the 5f states of Np are much changed by spin–orbit coupling and by correlation, which are left out, so their figures are only a rough guide.", "The shares of the highest filled and the lowest empty state are means over any states that are degenerate with them. Those within 0.3 eV can differ, since a flatter band nearby can outweigh that state.", "The rest of the states lies in shells that aren't named, such as most elements' outer s, or in no orbital, as between the atoms. Most metals' empty p shells aren't projected on, so their neighbours' counts and shares take in part of that weight.", "The d shell of Np is wide enough to take in part of the neighbours' states, so its weight in the filled states can be too high.", "The remaining notes are on the crystal's structure and ground state.", "A partly filled 5f shell has several states in r²SCAN, and a calculation can end in one that is up to 0.1 eV per atom above the lowest, with another gap and another ranking of the magnetic orders. An order of the 5f electrons can distort a crystal far more here than it really does: in our tests it strained a cubic one by 3.5%.", "The ground state's moments on neptunium are the spins alone, without the orbital moments that spin–orbit coupling brings. The real moments on neptunium, and their order, may be quite different, or they may vanish.", "r²SCAN puts the filled 5f levels of neptunium too high and the empty ones too low, so the real gap may be much wider than r²SCAN's.", "r²SCAN+rVV10 can choose the wrong magnetic order, or give one to a crystal that really has none."], "caution": "The crystal's structure or ground state is in some doubt; see the notes after the results.", "values": {"filled_shells": {"K 3p": {"electrons_per_atom": 6.0, "centre_eV": -13.31, "lower_mark_eV": -13.5, "upper_mark_eV": -13.0}, "Np 6d": {"electrons_per_atom": 2.4, "centre_eV": null, "lower_mark_eV": null, "upper_mark_eV": -1.7}, "Np 5f": {"electrons_per_atom": 3.9, "centre_eV": -0.88, "lower_mark_eV": -2.1, "upper_mark_eV": -0.2}, "S 3p": {"electrons_per_atom": 4.6, "centre_eV": -2.01, "lower_mark_eV": -3.2, "upper_mark_eV": -1.0}}, "shares_within_0.3_eV_of_the_valence_band_top_percent": {"Np 5f": 73, "S 3p": 24, "Np 6d": 1, "the rest": 2}, "shares_within_0.3_eV_of_the_conduction_band_bottom_percent": {"Np 5f": 71, "S 3p": 22, "Np 6d": 4, "the rest": 3}, "shares_of_the_highest_filled_state_percent": {"Np 5f": 62, "S 3p": 33, "Np 6d": 2, "the rest": 2}, "shares_of_the_lowest_empty_state_percent": {"Np 5f": 68, "S 3p": 21, "Np 6d": 7, "the rest": 4}, "other_spins_edge_below_the_valence_band_top_eV": 0.76, "other_spins_edge_above_the_conduction_band_bottom_eV": 1.08, "top_and_bottom_have_opposite_spins": false}, "structure": {"cell": {"a": 7.955, "b": 7.962, "c": 8.722, "alpha": 94.12, "beta": 112.56, "gamma": 119.69}, "sites": [["K", "1a", 0, 0, 0], ["K", "1a", 0.2662, 0.6669, 0.9415], ["Li", "1a", 0.2934, 0.1796, 0.4862], ["Np", "1a", 0.2568, 0.6674, 0.4394], ["Np", "1a", 0.7578, 0.6676, 0.4346], ["Np", "1a", 0.7618, 0.1735, 0.4377], ["S", "1a", 0.1848, 0.8843, 0.6283], ["S", "1a", 0.201, 0.4036, 0.6165], ["S", "1a", 0.3217, 0.9368, 0.267], ["S", "1a", 0.3295, 0.4546, 0.2505], ["S", "1a", 0.7049, 0.9059, 0.6211], ["S", "1a", 0.7329, 0.431, 0.627], ["S", "1a", 0.7889, 0.9124, 0.2496], ["S", "1a", 0.8083, 0.4318, 0.2466]], "relaxed_in": "r²SCAN+rVV10", "starting_structure": "a calculated one from the Alexandria database"}, "ground_state": {"method": "r²SCAN+rVV10", "program": "our DFT code", "energy_above_hull_meV_per_atom": 106, "magnetic_order": "ferromagnetic", "kind_of_order_is_decided_in_this_method": false}, "notes_on_the_results": {"notes": ["Part of Np 6d lies far down, among the s bands, which pull its lower mark down to −11.8 eV, and can pull its centre too, which comes out at −4.15 eV, so neither is given as a value.", "The highest energy at which K 3p holds most of the states is −13.13 eV, and the next band begins 0.45 eV above that.", "The remaining notes are on the crystal's structure and ground state.", "The crystal's relaxation began in space group R3m with 14 atoms in the primitive cell, and didn't keep that symmetry.", "The magnetic order is undecided, since an order that lay near or below parallel spins in rougher runs has no final run on this structure.", "Relaxing the crystal in its magnetic order failed or led to another order, so its structure is not its own minimum."]}, "run_times": {"this_property": ["Our DFT code, r²SCAN+rVV10 single point with density of states, with its SCF unconverged (28 atoms, 48 k-points, 210-point k-mesh for the density of states, spin-polarised): 17 min on 16 vCPUs (Intel Xeon).", "Our DFT code, r²SCAN+rVV10 single point with density of states (28 atoms, 48 k-points, 210-point k-mesh for the density of states, spin-polarised): 28 min on 32 vCPUs (Intel Xeon).", "Together these used 20 vCPU-hours."]}}